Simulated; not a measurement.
{"formula": "K2CaPbBr6", "space_group": "P2_1/c", "property": "orbital make-up of the electronic states", "method": {"name": "r²SCAN+rVV10, with Löwdin's projections of the states", "program": "our DFT code", "known_error": "In our tests on 61 crystals, our DFT code and VASP agreed within 0.05 eV on a centre and 1 point on a share nine times in ten, but another choice of orbitals often changes a share by 10 to 60% of itself, and typically moves a centre by 0.1 eV, or by 0.3 for an early metal's d and 0.7 for a metal's p."}, "notes": ["Our DFT code projects the states on free atoms' orbitals, made orthogonal by Löwdin's method, and our own script averages over energy, so counts and shares are approximate.", "A shell's centre is the mean energy of the middle 80% of its filled states, over all its element's atoms, and its marks are the means around their 10% and 90% points. Its count includes its share of the bonds, so a formally empty shell has one too.", "Energies are from the valence-band top, and states are counted down to −17 eV. A shell may have gaps between its marks, so its centre is a mean and needn't be a level. Weight in a distant band can pull a mark far out, and the centre too.", "The shares of the highest filled and the lowest empty state are means over any states that are degenerate with them. Those within 0.3 eV can differ, since a flatter band nearby can outweigh that state.", "The rest of the states lies in shells that aren't named, such as most elements' outer s, or in no orbital, as between the atoms. Most metals' empty p shells aren't projected on, so their neighbours' counts and shares take in part of that weight.", "The empty d shell of Ca is projected on for the shares, and not for the counts.", "The d shell of Ca is wide enough to take in part of the neighbours' states, so its weight in the filled states can be too high.", "These states are calculated without spin–orbit coupling, which would split Br 4p and Pb 6p.", "The remaining notes are on the crystal's structure and ground state.", "Without spin–orbit coupling, the gap in r²SCAN+rVV10 of a halide of Tl or Pb is typically about 10% too narrow.", "With spin–orbit coupling a gap in r²SCAN+rVV10 is usually too narrow, so it needn't be nearer the real one than the gap without."], "values": {"filled_shells": {"K 3p": {"electrons_per_atom": 6.0, "centre_eV": -12.02, "lower_mark_eV": -12.1, "upper_mark_eV": -12.0}, "Pb 6s": {"electrons_per_atom": 2.0, "centre_eV": -6.11, "lower_mark_eV": -7.4, "upper_mark_eV": -0.2}, "Pb 6p": {"electrons_per_atom": 1.4, "centre_eV": null, "lower_mark_eV": null, "upper_mark_eV": -1.8}, "Br 4p": {"electrons_per_atom": 5.6, "centre_eV": -1.3, "lower_mark_eV": -2.4, "upper_mark_eV": -0.6}}, "shares_within_0.3_eV_of_the_valence_band_top_percent": {"Br 4p": 81, "Pb 6s": 15, "Ca 3d": 2, "the rest": 1}, "shares_within_0.3_eV_of_the_conduction_band_bottom_percent": {"Pb 6p": 61, "Ca 3d": 11, "Br 4p": 11, "the rest": 16}, "shares_of_the_highest_filled_state_percent": {"Br 4p": 83, "Pb 6s": 16, "the rest": 1}, "shares_of_the_lowest_empty_state_percent": {"Pb 6p": 58, "Ca 3d": 12, "Br 4p": 9, "the rest": 22}}, "structure": {"cell": {"a": 7.461, "b": 8.185, "c": 13.279, "beta": 123.97}, "sites": [["K", "4e", 0.2875, 0.0948, 0.7492], ["Ca", "2a", 0, 0, 0], ["Pb", "2d", 0.5, 0, 0.5], ["Br", "4e", 0.1142, 0.0393, 0.2439], ["Br", "4e", 0.2334, 0.6946, 0.0635], ["Br", "4e", 0.3784, 0.1821, 0.0612]], "relaxed_in": "r²SCAN+rVV10", "starting_structure": "a calculated one from the Alexandria database"}, "ground_state": {"method": "r²SCAN+rVV10", "program": "our DFT code", "energy_above_hull_meV_per_atom": 17, "magnetic_order": "none"}, "notes_on_the_results": {"notes": ["Part of Pb 6p lies far down, among the s bands, which pull its lower mark down to −13.6 eV, and can pull its centre too, which comes out at −3.67 eV, so neither is given as a value.", "The highest energy at which K 3p holds most of the states is −11.94 eV, and the next band begins 5.00 eV above that."]}, "run_times": {"this_property": ["Our DFT code, r²SCAN+rVV10 single point with density of states, 2 runs (20 atoms, 36 k-points, 280-point k-mesh for the density of states): 75 s to 2.0 min each on 16 vCPUs (Intel Xeon).", "Of these, the runs added for the analysis of the shells (methods run: r²SCAN+rVV10) used 32 vCPU-minutes.", "Of these, the runs added for the analysis of the band edges (methods run: r²SCAN+rVV10) used 20 vCPU-minutes.", "A calculation may also rest on runs that weren't added for it."]}}